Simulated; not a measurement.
{"fragment": "AlH2(N(CH3)2)", "formula": "AlC2H8N", "face": "CoAl(110)", "about": "Part of a network of reactions for the thermal atomic layer deposition of CoAl on itself. The slab was cut from the crystal at rev-vdW-DF2's lattice (a = 2.839 Å), and is 6.2 Å thick, with its lowest 50% of atoms held and Al and Co outermost. It's the face that NiAl and RhAl have lowest in rev-vdW-DF2, and its surface energy is 5% above that of CoAl's own lowest, (210), at the middle of the film's range of chemical potentials. In rev-vdW-DF2's tests of this slab with Cl, CO and an adatom, a finer k-mesh than the energies' moved an energy of adsorption by up to 0.02 eV (0.8%), a wider cell (where the site was the same) by 0.006 eV (0.3%), and more held layers by 0.04 eV (1.9%), where the percentages are of those energies' mean size. The clean slab has no moment in rev-vdW-DF2, but r²SCAN+rVV10 has a magnetic state that is 41 meV an atom lower, which isn't used.", "method": "Plane-wave PAW DFT. rev-vdW-DF2 made the structures and vibrations, from starts that learned potentials proposed, and r²SCAN+rVV10, optB88-vdW and RPBE are single points on those structures. optB88-vdW is close kin to rev-vdW-DF2, so their agreement shows little, and RPBE has no dispersion, so it binds large fragments too weakly. A star marks what is adsorbed. Each fragment is alone in its cell on a clean face, where a film that grows is crowded and rough. Energies are electronic, with no zero-point energy unless they say so. The slab is Al32Co32, with its lowest 32 atoms held, in a cell of 0.91 nm² by 25 Å, with a dipole correction. Its k-mesh is 2×2 shifted for structures and 3×3 shifted for energies, which are extrapolated from a Gaussian smearing of 0.2 eV. Each energy had a search for lower electronic states. rev-vdW-DF2's also tested for a magnet, and the other methods have spin only where it found one. Free molecules and solids were relaxed in rev-vdW-DF2 too, in cells and meshes of their own, and each method has one cutoff for them and the slab. Atoms count as bonded within 1.22 times the sum of their covalent radii plus 0.1 Å, and hollows of different stacking aren't told apart. Wavenumbers are with the slab held still, so by the reduced mass the stretch of a bond to one of its atoms is too low, by up to about half where that atom is much the lighter.", "search": "The learned potential PET-MAD relaxed 112 starts, which were made by docking it at random sites. It then tried 64 changes to the lowest. Another learned potential relaxed 144 more starts. DFT relaxed 2 of the proposed structures.", "known_errors": ["Against 9 binding energies of H, O and small molecules on Ru, Rh and Ir, derived from measurements, the mean absolute error was 0.33 eV (29% of the mean size) in rev-vdW-DF2, 0.49 (43%) in r²SCAN+rVV10, 0.33 (29%) in optB88-vdW and 0.29 (25%) in RPBE. In rev-vdW-DF2, all of them were too strong. RPBE's error is mostly that of NH₃ and two alkanes, which it binds too weakly or not at all. In rev-vdW-DF2, 7 differences between them of over 0.2 eV (0.61 on average) were 25% off, and 100% had the right sign. So rev-vdW-DF2 missed our pass mark (0.2 eV and 25%, with differences under 50% off and 85% right in sign). Trends between faces are barely tested. No measured case had a halogen, a precursor or a large ligand, or was on Mo or a compound.", "In all 26 whole reactions that were checked against tabulated enthalpies (of metal halides, carbonyls and RuO₄), all four methods put the way from the gaseous precursor to the film too far uphill, by a mean 1.6 to 1.9 eV a molecule (47% to 57% of the mean size). Their spread doesn't show this error, and how it's shared among the steps is unknown.", "A random 75 early fragments were searched again, about three times as hard and from another seed. In rev-vdW-DF2 that found a state over 0.1 eV lower (3% of a mean formation energy) in 6 of them, by at most 0.8 eV. The larger ones among them had had about 50 to 65 starts on PET-MAD, where later ones have 112."], "first_starts_that_became_something_else_on_PET-MAD": {"AlH(N(CH3)2)* + H*": 38, "Al(N(CH3)2)* + 2 H*": 18, "AlH2* + N(CH3)2*": 1}, "adsorption_energy_eV": {"reaction": "AlH2(N(CH3)2)(g) → AlH2(N(CH3)2)*", "rev-vdW-DF2": -3.55, "r²SCAN+rVV10": -4.09, "optB88-vdW": -3.39, "RPBE": -2.87, "range": "1.22 eV, 35% of their mean size (0.70 eV without RPBE)", "signs": "agree"}, "formation_energy_eV": {"reaction": "Al(solid) + 2 CH4(g) + NH3(g) → AlH2(N(CH3)2)* + 1.5 H2(g)", "rev-vdW-DF2": -1.18, "r²SCAN+rVV10": -1.35, "optB88-vdW": -1.24, "RPBE": -0.1, "range": "1.25 eV, 129% of their mean size (0.17 eV without RPBE)", "signs": "agree"}, "desorption": {"about": "Whole, by detailed balance with an ideal gas, assuming that every collision sticks with no barrier, on 15 sites a nm². It may react sooner. The adsorbate's atoms vibrate harmonically on a rigid slab, with imaginary modes and those under 50 cm⁻¹ raised to that, which understates the entropy of what is loosely bound.", "°C": [200, 300, 400], "rev-vdW-DF2_zero_point_change_on_adsorbing_eV": 0.0, "free_energy_of_adsorption_at_10_Pa_eV": {"rev-vdW-DF2": [-2.34, -2.1, -1.86], "r²SCAN+rVV10": [-2.88, -2.64, -2.4], "optB88-vdW": [-2.18, -1.93, -1.69], "RPBE": [-1.65, -1.41, -1.17]}, "log10_rate_constant_per_s": {"rev-vdW-DF2": [-21.0, -14.5, -10.0], "r²SCAN+rVV10": [-26.7, -19.3, -14.1], "optB88-vdW": [-19.2, -13.1, -8.8], "RPBE": [-13.6, -8.5, -4.9], "range": [13.1, 10.8, 9.2], "range_without_RPBE": [7.5, 6.2, 5.3]}}, "in_rev-vdW-DF2": {"bonded": "Al to 2 Al and 2 Co; H to 1 Co (×2)", "bonds_to_the_slab_Å": {"Al1–Co(s)": [2.33, 2.33], "Al1–Al(s)": [2.8, 2.8], "H11–Co(s)": [1.53], "H12–Co(s)": [1.53]}, "own_bonds_Å": {"Al1–N6": 1.78, "C2–N6": 1.45, "N6–C7": 1.45, "Al1–H11": 1.97, "Al1–H12": 1.97}, "bader_charge_e": 0.43, "bader_charges_e": {"Al1": 1.92, "C2": 0.35, "N6": -1.42, "C7": 0.35}, "work_function_eV": {"clean": 5.0, "with_it": 4.35}, "d_band_centre_of_the_bonded_atoms_when_clean_eV": -0.72, "largest_move_of_a_slab_atom_Å": 0.14, "wavenumbers_cm-1": "31 52 54 138 167 182 187 227 235 244 292 293 389 600 606 663 984 1054 1076 1123 1153 1263 1397 1422 1422 1431 1448 1468 1770 1774 2871 2876 2903 2913 2993 2994", "poses_and_their_eV_above_it_on_the_structures_mesh": [["Al to 2 Al and 2 Co; H to 1 Co (×2)", 0.0], ["Al to 2 Al and 2 Co; N to 1 Al; H to 1 Co", 0.44]], "structure_Å": "Al1 0.00 0.00 1.77; C2 -0.70 -0.99 4.36; H3 -1.45 -0.50 5.01; H4 -1.22 -1.72 3.72; H5 0.00 -1.54 5.01; N6 0.00 0.00 3.55; C7 0.70 0.98 4.36; H8 1.46 0.50 5.01; H9 0.00 1.54 5.01; H10 1.22 1.71 3.72; H11 -1.12 -1.57 1.39; H12 1.11 1.58 1.39; Al(s) -1.71 1.21 -0.09; Al(s) 1.70 -1.20 -0.09; Co(s) -0.83 -1.17 -0.07; Co(s) 0.83 1.18 -0.07"}, "run_times": ["a search for a fragment's poses with the learned potential PET-MAD (76 atoms): 495 s on 16 vCPUs (AMD EPYC).", "relaxations with a learned potential, and not DFT (76 atoms): 25 s on one shared H100.", "rev-vdW-DF2 relaxation of a slab, 3 runs (64 to 76 atoms): 17 to 104 s each on 16 vCPUs (AMD EPYC).", "rev-vdW-DF2 single point on a slab, with a search for lower electronic states, 3 runs (64 to 76 atoms): 11 to 429 s each on 16 vCPUs (AMD EPYC).", "r²SCAN+rVV10 single point on a slab, with a search for lower electronic states, 2 runs (64 to 76 atoms): 66 to 139 s each on 16 vCPUs (AMD EPYC).", "optB88-vdW single point on a slab, with a search for lower electronic states, 2 runs (64 to 76 atoms): 23 to 37 s each on 16 vCPUs (AMD EPYC).", "RPBE single point on a slab, with a search for lower electronic states, 2 runs (64 to 76 atoms): 18 to 35 s each on 16 vCPUs (AMD EPYC).", "rev-vdW-DF2 force constants of an adsorbate by finite differences in the DFT code, 2 runs (76 atoms): 304 to 420 s each on 16 vCPUs (AMD EPYC)."]}